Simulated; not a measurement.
{"formula": "CsCaH2F", "space_group": "P4/mmm", "property": "effective masses", "method": {"name": "r²SCAN without spin–orbit coupling or phonons, as the bare bands' conductivity masses, averaged over each edge's carriers at 300 K", "program": "The DFT code and BoltzTraP2 26.3.1", "known_error": "In our tests against HSE06 with spin–orbit coupling, r²SCAN's mean masses were 8% off for the electrons of 12 semiconductors and 13% off for the holes of nine, which were mostly too light."}, "notes": ["A carrier's mass is the harmonic mean over directions.", "The distance to the next band is the least at one k-point, among the states within 0.1 eV of the edge.", "The remaining notes are on the crystal's structure and ground state.", "The gap in r²SCAN is typically 20 to 30% too narrow, by our tests."], "structure": {"cell": {"a": 4.587, "c": 4.519}, "sites": [["Cs", "1a", 0, 0, 0], ["Ca", "1d", 0.5, 0.5, 0.5], ["H", "2e", 0, 0.5, 0.5], ["F", "1c", 0.5, 0.5, 0]], "relaxed_in": "r²SCAN", "starting_structure": "a calculated one from the Alexandria database"}, "values": {"electron_mass_mₑ": 0.48, "electron_masses_by_direction_mₑ": {"in the ab plane": 0.48, "along c": 0.47}, "electron_density_of_states_mass_mₑ": 0.47, "effective_density_of_conduction_states_at_300_K_per_cm3": 8e+18, "conduction_bottom_at": "M", "distance_to_the_next_conduction_band_eV": 1.2, "hole_mass_mₑ": 0.94, "hole_masses_by_direction_mₑ": {"in the ab plane": 0.91, "along c": 1.0}, "hole_density_of_states_mass_mₑ": 1.7, "effective_density_of_valence_states_at_300_K_per_cm3": 5.4e+19, "valence_top_at": "M", "distance_to_the_next_valence_band_eV": 0.0}, "ground_state": {"method": "r²SCAN", "program": "dft", "energy_above_hull_meV_per_atom": 6, "magnetic_order": "none"}, "notes_on_the_results": {"notes": ["Two bands meet at the valence top, to within 5 meV."]}, "run_times": {"this_property": ["r²SCAN single point with band energies, 6 runs (5 atoms, 5×5×5 k-mesh): from 5 s (bands at 40 k-points) to 10 s (bands at 320 k-points) on 4 vCPUs (Intel Xeon), summing to 42 s.", "BoltzTraP2, band interpolation and Boltzmann transport (5 atoms, 3 bands, 384 irreducible k-points): 21 s on 4 vCPUs (AMD EPYC).", "Together these used 4.2 vCPU-minutes."]}}